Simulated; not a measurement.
{"formula": "Ag7NbS6", "space_group": "P1", "property": "band gap", "method": {"name": "HSE06, without phonons or spin–orbit coupling, but for the values that name the coupling", "program": "dft", "known_error": "In our tests on nine compounds of Cu with an early transition metal, HSE06 was usually too wide, by 0.3 eV on average, and in two such oxides of Ag it was within 0.25."}, "values": {"band_gap_eV": 1.53, "gap_type": "direct", "valence_top_at": "Γ", "conduction_bottom_at": "Γ", "least_direct_gap_eV": 1.53, "band_gap_with_spin_orbit_eV": 1.52}, "structure": {"cell": {"a": 7.282, "b": 7.412, "c": 7.423, "alpha": 115.79, "beta": 118.73, "gamma": 93.5}, "sites": [["Ag", "1a", 0, 0, 0], ["Ag", "1a", 0.0437, 0.6694, 0.1599], ["Ag", "1a", 0.3225, 0.4971, 0.6529], ["Ag", "1a", 0.528, 0.8174, 0.5908], ["Ag", "1a", 0.6766, 0.1045, 0.1155], ["Ag", "1a", 0.7653, 0.552, 0.3891], ["Ag", "1a", 0.9189, 0.344, 0.6737], ["Nb", "1a", 0.2186, 0.0875, 0.6916], ["S", "1a", -0.0025, 0.3704, 0.2298], ["S", "1a", 0.2823, 0.8986, 0.8816], ["S", "1a", 0.357, 0.04, 0.4554], ["S", "1a", 0.3487, 0.4455, 0.9808], ["S", "1a", 0.7276, 0.6081, 0.7391], ["S", "1a", 0.8357, 0.952, 0.4205]], "relaxed_in": "r²SCAN", "starting_structure": "a calculated one from the Alexandria database"}, "ground_state": {"method": "r²SCAN", "program": "dft", "energy_above_hull_meV_per_atom": 36, "band_gap_eV": 0.95, "magnetic_order": "none"}, "notes_on_the_results": {"notes": ["The gap with spin–orbit coupling is HSE06's, less the 0.01 eV that the coupling takes from the gap in r²SCAN on this structure."]}, "run_times": {"this_property": ["HSE06 single point with band energies (14 atoms, 4×4×4 k-mesh, bands at 1 k-point): 46 s on 32 vCPUs (AMD EPYC).", "r²SCAN+SOC single point with band energies (14 atoms, 4×4×4 k-mesh, with a search for the band edges over many further k-points): 83 s on 16 vCPUs (AMD EPYC).", "Together these used 47 vCPU-minutes.", "Of these, the runs added for a study of the band edges with spin–orbit coupling (methods run: r²SCAN+SOC) used 22 vCPU-minutes.", "A calculation may also rest on runs that weren't added for it."]}}